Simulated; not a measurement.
{"series": "Wet etching of TaO(OH)₂–OTaO(OH)₂, with 6 further water molecules", "what_changes": "the etchant", "about": "These values are gathered from the members' own records, and the series may have further members that aren't given here. A pair of members is compared in the methods that have both. The methods disagree on it if two put it in opposite orders, each by more than any stated margin, and it's otherwise too close to tell if one is within that margin. Signs are counted likewise. A percentage is null where the mean size is within the margin. Agreement between methods doesn't show that they're right.", "quantities": [{"quantity": "the free-energy barrier at 25 °C, in kJ/mol, as the largest rise from the separate reactants, their complex or an intermediate", "methods_and_checks": ["Each cluster is a free molecule, whose name gives the bond that breaks after a dash, or as atoms 1 and 2 of its SMILES, and one step's rate isn't a film's etch rate. The functionals' values are def2-TZVPD single points by PySCF 2.15.1, in SMD water unless another continuum is named, on B3LYP-D4's structures, which a learned potential proposed, and with B3LYP-D4's vibrations. Any CCSD(T) is Psi4 1.11's DLPNO, with MP2's correction to the basis limit and ωB97M-V's solvation. The separate reactants are the cluster alone, and the etchant with its waters, each at 1 mol/L but for water, which is pure. Every method's barrier is along the path whose top is the lowest found by ωB97M-V, though it may start from a minimum beside that path, and every method's highest free energy is on that same path, which needn't be the lowest by the other methods. These calculations missed their check against measurements. ωB97M-V's barriers are 13 kJ/mol (17%) off on average for molecules in water, and order 49 of 53 clearly different pairs rightly, but its differences are about as far off as the measured ones are large. Against films' etch rates it's 27 kJ/mol (30%) off for Si, Ge and their compounds, and 44 (54%) too low for metals' oxides. It orders only 24 of 35 clear pairs of films rightly, and wrongly makes nitride faster than silica in dilute HF, and Ge slower than Si in H₂O₂.", "A metal starts with at most four neighbours here, fewer than it has in many solids, and so may react far more easily than its film. Its levels include its uptake of water, which is taken to be fast, so they aren't like for like with a nonmetal's. It can take up only the case's own few waters, which it shares with any second metal, so it may still have too few.", {"for": ["OH⁻", "H₃O⁺ (hydrolysis)"], "about": "Water's own path also runs in such a bath, so a barrier above water's doesn't mean that this etchant slows the step."}], "members": [{"member": "water", "note": "Hydrolysis.", "ωB97M-V": 67.9, "PBE0-D3(BJ)": 62.6, "r²SCAN-D4": 66.3, "LC-ωPBE-D3(BJ)": 66.0, "ωB97M-V in C-PCM": 87.0}, {"member": "OH⁻", "note": "Hydrolysis.", "ωB97M-V": 58.5, "PBE0-D3(BJ)": 55.0, "r²SCAN-D4": 59.0, "LC-ωPBE-D3(BJ)": 59.8, "ωB97M-V in C-PCM": 69.6}, {"member": "H₃O⁺ (hydrolysis)", "note": "Hydrolysis.", "ωB97M-V": 66.2, "PBE0-D3(BJ)": 60.1, "r²SCAN-D4": 65.5, "LC-ωPBE-D3(BJ)": 66.4, "ωB97M-V in C-PCM": 86.0}, {"member": "HF", "note": "Binding first.", "ωB97M-V": 62.6, "PBE0-D3(BJ)": 57.1, "r²SCAN-D4": 61.7, "LC-ωPBE-D3(BJ)": 63.3, "ωB97M-V in C-PCM": 76.1}, {"member": "F⁻", "note": "Binding first.", "ωB97M-V": 56.0, "PBE0-D3(BJ)": 44.6, "r²SCAN-D4": 51.1, "LC-ωPBE-D3(BJ)": 56.0, "ωB97M-V in C-PCM": 67.3}, {"member": "HF₂⁻", "note": "Binding first. Its record lists a doubt.", "ωB97M-V": 67.8, "PBE0-D3(BJ)": 56.6, "r²SCAN-D4": 62.3, "LC-ωPBE-D3(BJ)": 66.1, "ωB97M-V in C-PCM": 90.4}, {"member": "H₃PO₄", "note": "Binding first.", "ωB97M-V": 66.7, "PBE0-D3(BJ)": 67.3, "r²SCAN-D4": 64.5, "LC-ωPBE-D3(BJ)": 72.0, "ωB97M-V in C-PCM": 79.1}], "agreement": {"margin": 4.0, "all methods": {"on_each_member's_sign": {"agree": 7, "disagree": 0}, "on_each_pair's_order": {"agree": 8, "disagree": 3, "too_close_to_tell": 10}}, "PBE0-D3(BJ) against ωB97M-V": {"on_each_member's_sign": {"agree": 7, "disagree": 0}, "on_each_pair's_order": {"agree": 10, "disagree": 0, "too_close_to_tell": 11}, "mean_difference": -6.06, "mean_absolute_difference_as_percent_of_the_mean_size": 9.8, "mean_absolute_difference_in_changes_between_members_as_percent_of_their_mean_size": 89.4}, "r²SCAN-D4 against ωB97M-V": {"on_each_member's_sign": {"agree": 7, "disagree": 0}, "on_each_pair's_order": {"agree": 9, "disagree": 0, "too_close_to_tell": 12}, "mean_difference": -2.19, "mean_absolute_difference_as_percent_of_the_mean_size": 3.7, "mean_absolute_difference_in_changes_between_members_as_percent_of_their_mean_size": 47.4}, "LC-ωPBE-D3(BJ) against ωB97M-V": {"on_each_member's_sign": {"agree": 7, "disagree": 0}, "on_each_pair's_order": {"agree": 10, "disagree": 0, "too_close_to_tell": 11}, "mean_difference": 0.557, "mean_absolute_difference_as_percent_of_the_mean_size": 2.5, "mean_absolute_difference_in_changes_between_members_as_percent_of_their_mean_size": 48.5}, "ωB97M-V in C-PCM against ωB97M-V": {"on_each_member's_sign": {"agree": 7, "disagree": 0}, "on_each_pair's_order": {"agree": 12, "disagree": 0, "too_close_to_tell": 9}, "mean_difference": 15.7, "mean_absolute_difference_as_percent_of_the_mean_size": 24.6, "mean_absolute_difference_in_changes_between_members_as_percent_of_their_mean_size": 99.7}}}, {"quantity": "the path's highest free energy above the separate reactants at 25 °C, in kJ/mol", "methods_and_checks": ["Each cluster is a free molecule, whose name gives the bond that breaks after a dash, or as atoms 1 and 2 of its SMILES, and one step's rate isn't a film's etch rate. The functionals' values are def2-TZVPD single points by PySCF 2.15.1, in SMD water unless another continuum is named, on B3LYP-D4's structures, which a learned potential proposed, and with B3LYP-D4's vibrations. Any CCSD(T) is Psi4 1.11's DLPNO, with MP2's correction to the basis limit and ωB97M-V's solvation. The separate reactants are the cluster alone, and the etchant with its waters, each at 1 mol/L but for water, which is pure. Every method's barrier is along the path whose top is the lowest found by ωB97M-V, though it may start from a minimum beside that path, and every method's highest free energy is on that same path, which needn't be the lowest by the other methods. These calculations missed their check against measurements. ωB97M-V's barriers are 13 kJ/mol (17%) off on average for molecules in water, and order 49 of 53 clearly different pairs rightly, but its differences are about as far off as the measured ones are large. Against films' etch rates it's 27 kJ/mol (30%) off for Si, Ge and their compounds, and 44 (54%) too low for metals' oxides. It orders only 24 of 35 clear pairs of films rightly, and wrongly makes nitride faster than silica in dilute HF, and Ge slower than Si in H₂O₂.", "A metal starts with at most four neighbours here, fewer than it has in many solids, and so may react far more easily than its film. Its levels include its uptake of water, which is taken to be fast, so they aren't like for like with a nonmetal's. It can take up only the case's own few waters, which it shares with any second metal, so it may still have too few.", {"for": ["OH⁻", "H₃O⁺ (hydrolysis)"], "about": "Water's own path also runs in such a bath, so a barrier above water's doesn't mean that this etchant slows the step."}], "members": [{"member": "water", "ωB97M-V": -49.2, "PBE0-D3(BJ)": -28.1, "r²SCAN-D4": -48.1, "LC-ωPBE-D3(BJ)": -53.5, "ωB97M-V in C-PCM": -88.5}, {"member": "OH⁻", "ωB97M-V": -94.5, "PBE0-D3(BJ)": -69.9, "r²SCAN-D4": -86.8, "LC-ωPBE-D3(BJ)": -88.6, "ωB97M-V in C-PCM": -145.5}, {"member": "H₃O⁺ (hydrolysis)", "ωB97M-V": -53.7, "PBE0-D3(BJ)": -30.9, "r²SCAN-D4": -49.0, "LC-ωPBE-D3(BJ)": -50.9, "ωB97M-V in C-PCM": -84.7}, {"member": "HF", "ωB97M-V": -76.7, "PBE0-D3(BJ)": -52.9, "r²SCAN-D4": -76.3, "LC-ωPBE-D3(BJ)": -74.9, "ωB97M-V in C-PCM": -119.1}, {"member": "F⁻", "ωB97M-V": -64.4, "PBE0-D3(BJ)": -49.3, "r²SCAN-D4": -69.2, "LC-ωPBE-D3(BJ)": -62.6, "ωB97M-V in C-PCM": -121.7}, {"member": "HF₂⁻", "ωB97M-V": -70.8, "PBE0-D3(BJ)": -55.5, "r²SCAN-D4": -73.5, "LC-ωPBE-D3(BJ)": -75.7, "ωB97M-V in C-PCM": -119.0}, {"member": "H₃PO₄", "ωB97M-V": -77.2, "PBE0-D3(BJ)": -50.0, "r²SCAN-D4": -72.8, "LC-ωPBE-D3(BJ)": -77.4, "ωB97M-V in C-PCM": -107.1}], "agreement": {"margin": 4.0, "all methods": {"on_each_member's_sign": {"agree": 7, "disagree": 0}, "on_each_pair's_order": {"agree": 14, "disagree": 2, "too_close_to_tell": 5}}, "PBE0-D3(BJ) against ωB97M-V": {"on_each_member's_sign": {"agree": 7, "disagree": 0}, "on_each_pair's_order": {"agree": 15, "disagree": 1, "too_close_to_tell": 5}, "mean_difference": 21.4, "mean_absolute_difference_as_percent_of_the_mean_size": 30.8, "mean_absolute_difference_in_changes_between_members_as_percent_of_their_mean_size": 29.5}, "r²SCAN-D4 against ωB97M-V": {"on_each_member's_sign": {"agree": 7, "disagree": 0}, "on_each_pair's_order": {"agree": 16, "disagree": 0, "too_close_to_tell": 5}, "mean_difference": 1.54, "mean_absolute_difference_as_percent_of_the_mean_size": 5.3, "mean_absolute_difference_in_changes_between_members_as_percent_of_their_mean_size": 28.8}, "LC-ωPBE-D3(BJ) against ωB97M-V": {"on_each_member's_sign": {"agree": 7, "disagree": 0}, "on_each_pair's_order": {"agree": 17, "disagree": 0, "too_close_to_tell": 4}, "mean_difference": 0.414, "mean_absolute_difference_as_percent_of_the_mean_size": 4.5, "mean_absolute_difference_in_changes_between_members_as_percent_of_their_mean_size": 24.9}, "ωB97M-V in C-PCM against ωB97M-V": {"on_each_member's_sign": {"agree": 7, "disagree": 0}, "on_each_pair's_order": {"agree": 14, "disagree": 2, "too_close_to_tell": 5}, "mean_difference": -42.7, "mean_absolute_difference_as_percent_of_the_mean_size": 61.5, "mean_absolute_difference_in_changes_between_members_as_percent_of_their_mean_size": 67.2}}}, {"quantity": "the free energy of the whole reaction with the neutral reagent, between separate molecules with no explicit water at 25 °C, in kJ/mol", "methods_and_checks": ["Each cluster is a free molecule, whose name gives the bond that breaks after a dash, or as atoms 1 and 2 of its SMILES, and one step's rate isn't a film's etch rate. The functionals' values are def2-TZVPD single points by PySCF 2.15.1, in SMD water unless another continuum is named, on B3LYP-D4's structures, which a learned potential proposed, and with B3LYP-D4's vibrations. Any CCSD(T) is Psi4 1.11's DLPNO, with MP2's correction to the basis limit and ωB97M-V's solvation. The separate reactants are the cluster alone, and the etchant with its waters, each at 1 mol/L but for water, which is pure.", "Against eight measured equilibria, ωB97M-V's net reactions are 28 kJ/mol (109%) too favourable for the four in which HF replaces a borate's OH, and 6 (47%) off on average for the rest.", {"for": ["HF"], "about": "Against the NBS tables (Wagman et al., J. Phys. Chem. Ref. Data 11, Suppl. 2, 1982), ωB97M-V in SMD hydrates a lone HF 14 kJ/mol (43%) too weakly, and a water 4 kJ/mol (16%) too strongly, which by itself makes the side with HF too high."}], "members": [{"member": "water", "ωB97M-V": 5.1, "PBE0-D3(BJ)": 6.6, "r²SCAN-D4": 5.2, "LC-ωPBE-D3(BJ)": 6.6, "CCSD(T)": 13.6, "ωB97M-V in C-PCM": 5.5}, {"member": "HF", "ωB97M-V": -27.2, "PBE0-D3(BJ)": -24.6, "r²SCAN-D4": -29.8, "LC-ωPBE-D3(BJ)": -27.6, "CCSD(T)": -17.4, "ωB97M-V in C-PCM": -20.1}, {"member": "H₃PO₄", "ωB97M-V": 1.4, "PBE0-D3(BJ)": 2.4, "r²SCAN-D4": 3.5, "LC-ωPBE-D3(BJ)": 0.1, "CCSD(T)": 5.4, "ωB97M-V in C-PCM": 9.5}], "agreement": {"margin": 4.0, "all methods": {"on_each_member's_sign": {"agree": 2, "disagree": 0, "too_close_to_tell": 1}, "on_each_pair's_order": {"agree": 2, "disagree": 0, "too_close_to_tell": 1}}, "PBE0-D3(BJ) against ωB97M-V": {"on_each_member's_sign": {"agree": 2, "disagree": 0, "too_close_to_tell": 1}, "on_each_pair's_order": {"agree": 2, "disagree": 0, "too_close_to_tell": 1}, "mean_difference": 1.7, "mean_absolute_difference_as_percent_of_the_mean_size": 15.1, "mean_absolute_difference_in_changes_between_members_as_percent_of_their_mean_size": 5.0}, "r²SCAN-D4 against ωB97M-V": {"on_each_member's_sign": {"agree": 2, "disagree": 0, "too_close_to_tell": 1}, "on_each_pair's_order": {"agree": 2, "disagree": 0, "too_close_to_tell": 1}, "mean_difference": -0.133, "mean_absolute_difference_as_percent_of_the_mean_size": 14.2, "mean_absolute_difference_in_changes_between_members_as_percent_of_their_mean_size": 14.6}, "LC-ωPBE-D3(BJ) against ωB97M-V": {"on_each_member's_sign": {"agree": 2, "disagree": 0, "too_close_to_tell": 1}, "on_each_pair's_order": {"agree": 2, "disagree": 0, "too_close_to_tell": 1}, "mean_difference": -0.0667, "mean_absolute_difference_as_percent_of_the_mean_size": 9.5, "mean_absolute_difference_in_changes_between_members_as_percent_of_their_mean_size": 8.7}, "CCSD(T) against ωB97M-V": {"on_each_member's_sign": {"agree": 2, "disagree": 0, "too_close_to_tell": 1}, "on_each_pair's_order": {"agree": 2, "disagree": 0, "too_close_to_tell": 1}, "mean_difference": 7.43, "mean_absolute_difference_as_percent_of_the_mean_size": 66.2, "mean_absolute_difference_in_changes_between_members_as_percent_of_their_mean_size": 18.0}, "ωB97M-V in C-PCM against ωB97M-V": {"on_each_member's_sign": {"agree": 2, "disagree": 0, "too_close_to_tell": 1}, "on_each_pair's_order": {"agree": 2, "disagree": 0, "too_close_to_tell": 1}, "mean_difference": 5.2, "mean_absolute_difference_as_percent_of_the_mean_size": 46.3, "mean_absolute_difference_in_changes_between_members_as_percent_of_their_mean_size": 23.8}}}]}